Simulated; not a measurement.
{"formula": "Sc2RuAu", "space_group": "P4/mmm", "property": "Mössbauer parameters", "of": {"nucleus": "197Au"}, "method": {"name": "r²SCAN", "program": "dft", "known_error": "Those of linear gold(I) were 11 to 38% too small, and those of square-planar gold(III) up to 1.9 mm/s off, most of all where the measured one is near zero."}, "notes": ["Spin–orbit coupling is left out, which can move the gradients at and beside Au. In our tests it moved some heavy elements' by next to nothing, and Bi's in Bi₂Se₃ by over half.", "The line was fitted to shifts from −1.47 to +2.45 mm/s, so one outside that range may be further off."], "structure": {"cell": {"a": 3.27, "c": 6.651}, "sites": [["Sc", "2g", 0, 0, 0.2302], ["Ru", "1c", 0.5, 0.5, 0], ["Au", "1d", 0.5, 0.5, 0.5]], "relaxed_in": "r²SCAN", "starting_structure": "a calculated one from the Alexandria database"}, "values": {"sites": {"Au": {"isomer_shift_mm_per_s": null, "quadrupole_splitting_mm_per_s": -1.27, "Vzz_1e21_V_per_m2": -12.0, "asymmetry": 0, "Vzz_axis": "along c"}}}, "ground_state": {"method": "r²SCAN", "program": "dft", "energy_above_hull_meV_per_atom": 0, "magnetic_order": "none"}, "notes_on_the_results": {"notes": ["The parameters are for atoms at rest. Velocities are for the γ ray of 77.3 keV. The splitting has the sign of eQVzz, for the ground level's tabulated quadrupole moment Q of +547 mb (Stone, IAEA, INDC(NDS)-0833, 2021).", "At Au the isomer shift comes out as +5.78 mm/s.", "By Löwdin's projections in the DFT code, Au's d orbitals hold 9.62 electrons, and dxy + dx²−y² − (dxz + dyz)/2 − dz² is +0.02, with z along the axis of Vzz. These counts move charge from anions to cations, so they compare only between sites with like neighbours, and to about 0.03 electron. A positive imbalance makes Vzz more positive, but uneven p orbitals, which aren't counted, often outweigh it.", "The isomer shift is against a source in Pt, from the density at the nucleus by a straight line that is fitted to the measured shifts of 12 sites. It misses those by nearly a fifth of their range, so the shift isn't given as a value."]}, "run_times": {"this_property": ["r²SCAN single point with electric field gradients (4 atoms, 13,824 k-points): 56 s on 4 vCPUs (Intel Xeon).", "r²SCAN single point with electric field gradients on a coarser k-mesh as a check (4 atoms, 5,408 k-points): 23 s on 4 vCPUs (Intel Xeon).", "r²SCAN single point (4 atoms, 2,800 k-points): 21 s on 4 vCPUs (AMD EPYC).", "Together these used 6.7 vCPU-minutes."]}}